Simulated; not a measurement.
{"formula": "AgCoPO4", "space_group": "I-4", "property": "refractive index and optical absorption", "method": {"name": "r²SCAN+U by independent particles, moved to HSE06's gap, without excitons, local fields, phonons or spin–orbit coupling", "program": "dft", "known_error": "We have no test on magnets, and in our tests on 54 other crystals with direct gaps over 1.2 eV, it missed the refractive index measured below the gap by 3% on average."}, "notes": ["In a magnet one shift for all transitions is crude, and those within an ion's own shell, which colour many such crystals, are missing.", "The onsets share the error of HSE06's gap. In our tests on 44 magnetic insulators of 3d metals, HSE06 missed the measured gap, mostly an edge of absorption, by 0.7 eV on average, and was usually too wide.", "The remaining notes are on the crystal's structure and ground state.", "In our tests on oxides, the gap in r²SCAN with a U missed measured ones by 0.5 eV on average, and was about as often too wide as too narrow.", "r²SCAN+U can choose the wrong magnetic order, or give one to a crystal that really has none."], "caution": "The crystal's structure or ground state is in some doubt; see the notes after the results.", "values": {"refractive_index_at_long_wavelengths": 1.7, "electronic_permittivity": 2.87, "refractive_index_at_589_nm": 1.72, "refractive_index_at_589_nm_by_polarisation": {"across c": 1.72, "along c": 1.71}, "birefringence_at_long_wavelengths": 0.014, "birefringence_at_589_nm": 0.016, "abbe_number": 43, "onset_of_direct_absorption_at_1_per_μm_eV": 4.56, "onset_above_band_gap_eV": 1.08, "onset_of_direct_absorption_at_10_per_μm_eV": 5.2, "direct_absorption_at_589_nm_per_μm": 0, "efficiency_of_an_ideal_solar_cell_0.5_μm_thick_by_direct_absorption_percent": 0.0}, "structure": {"cell": {"a": 5.193, "c": 7.44}, "sites": [["Ag", "2a", 0, 0, 0], ["Co", "2b", 0, 0, 0.5], ["P", "2c", 0, 0.5, 0.25], ["O", "8g", 0.1382, 0.2962, 0.3661]], "relaxed_in": "r²SCAN+U (U = 2.3 eV on Co)", "starting_structure": "a calculated one from the Alexandria database"}, "ground_state": {"method": "r²SCAN+U", "program": "dft", "energy_above_hull_meV_per_atom": 23, "magnetic_order": "antiferromagnetic"}, "notes_on_the_results": {"notes": ["Every transition is moved up by 1.28 eV, which makes the least direct gap 3.81 eV, as in HSE06. The band gap in HSE06 is 3.48 eV, and without phonons nothing is absorbed between the two.", "The transition across r²SCAN+U's least direct gap is weak: its Kane energy 2|p|²/m is 0.02 eV, as a mean over polarisations (0.00 across c and 0.05 along c). The first transition at that point whose mean Kane energy is 1 eV or more lies 2.76 eV higher.", "Direct absorption that is under 1 per μm, but can still matter in a thick piece, begins at the least direct gap of 3.81 eV.", "Some polarisation reaches 1 per μm at 4.37 eV, and at 4.58 eV all of them do, a spread of 0.21 eV. By axis, it is first reached at 4.58 eV across c and 4.37 eV along c.", "Up to 11 eV, the mean ε₂, smoothed by 0.1 eV, has peaks of 1.0 at 5.5 eV and 2.6 at 10.2 eV.", "The remaining notes are on the crystal's structure and ground state.", "The crystal lies 23 meV per atom above another structure of this formula, a measured one (COD 1007137) in space group P-1."]}, "run_times": {"this_property": ["HSE06 single point (14 atoms, 32 k-points, spin-polarised): 23 s on 16 vCPUs (AMD EPYC).", "r²SCAN+U single point with independent-particle optics (14 atoms, 200 k-points, 100-point k-mesh for the optics, 119 bands, k·p interpolation between the k-points, spin-polarised): 32 s on 16 vCPUs (AMD EPYC).", "r²SCAN+U single point with independent-particle optics (14 atoms, 200 k-points, 1 k-point for the optics, 33 empty bands, spin-polarised): 24 s on 16 vCPUs (AMD EPYC).", "Together these used 21 vCPU-minutes."]}}